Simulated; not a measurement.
{"formula": "Pd4AuSn", "space_group": "C2/m", "property": "orbital make-up of the electronic states", "method": {"name": "r²SCAN, with Löwdin's projections of the states", "program": "our DFT code", "known_error": "In our tests on 61 crystals, our DFT code and VASP agreed within 0.05 eV on a centre and 1 point on a share nine times in ten, but another choice of orbitals often changes a share by 10 to 60% of itself, and typically moves a centre by 0.1 eV, or by 0.3 for an early metal's d and 0.7 for a metal's p."}, "notes": ["Our DFT code projects the states on free atoms' orbitals, made orthogonal by Löwdin's method, and our own script averages over energy, so counts and shares are approximate.", "A shell's centre is the mean energy of the middle 80% of its filled states, over all its element's atoms, and its marks are the means around their 10% and 90% points. Its count includes its share of the bonds, so a formally empty shell has one too.", "Energies are from the Fermi level, and states are counted down to −12 eV, or −17 for Sn 5s and Sn 5p. A shell may have gaps between its marks, so its centre is a mean and needn't be a level. Weight in a distant band can pull a mark far out, and the centre too.", "Densities of states are of both spins, and are converged to about 5%, except beside narrow peaks and in dips. Those at the Fermi level are averaged over about 0.1 eV, so beside a steep edge they take in its tail.", "The rest of the states lies in shells that aren't named, such as most elements' outer s, or in no orbital, as between the atoms. Most metals' empty p shells aren't projected on, so their neighbours' counts and shares take in part of that weight.", "These states are calculated without spin–orbit coupling, which would split Au 5d and Sn 5p."], "structure": {"cell": {"a": 4.871, "b": 8.514, "c": 4.847, "beta": 106.2}, "sites": [["Pd", "4g", 0, 0.3349, 0], ["Pd", "4h", 0, 0.1658, 0.5], ["Au", "2a", 0, 0, 0], ["Sn", "2d", 0, 0.5, 0.5]], "relaxed_in": "r²SCAN", "starting_structure": "a calculated one from the Alexandria database"}, "values": {"filled_shells": {"Pd 4d": {"electrons_per_atom": 9.4, "centre_eV": -2.59, "lower_mark_eV": -4.9, "upper_mark_eV": -0.9}, "Au 5d": {"electrons_per_atom": 9.7, "centre_eV": -4.48, "lower_mark_eV": -5.7, "upper_mark_eV": -1.8}, "Sn 5s": {"electrons_per_atom": 1.4, "centre_eV": -8.22, "lower_mark_eV": -9.5, "upper_mark_eV": -2.1}, "Sn 5p": {"electrons_per_atom": 2.6, "centre_eV": -4.2, "lower_mark_eV": -6.2, "upper_mark_eV": -1.0}}, "states_at_the_fermi_level_per_eV_per_atom": 0.42, "mean_states_per_eV_per_atom_in_ranges_from_the_fermi_level": {"−1.5 to 0 eV": 1.2, "−0.3 to 0 eV": 0.46, "0 to 0.3 eV": 0.37, "0 to 1.5 eV": 0.34}, "shares_at_the_fermi_level_percent": {"Pd 4d": 57, "Sn 5p": 15, "Au 5d": 6, "Sn 5s": 5, "the rest": 17}, "states_at_the_fermi_level_per_eV_per_atom_of_its_element": {"Pd 4d": 0.36, "Au 5d": 0.15, "Sn 5s": 0.12, "Sn 5p": 0.37}}, "ground_state": {"method": "r²SCAN", "program": "our DFT code", "energy_above_hull_meV_per_atom": 42, "magnetic_order": "none"}, "notes_on_the_results": {"notes": ["Within 1.5 eV of the Fermi level the density of states, per eV and atom and averaged over about 0.1 eV, is highest (1.87) at −0.80 eV. Within 1.5 eV of the Fermi level it is lowest (0.31) at the upper end of that range."]}, "run_times": {"this_property": ["Our DFT code, r²SCAN single point with density of states (6 atoms, 648 k-points, 3,584-point k-mesh for the density of states): 30 s on 16 vCPUs (AMD EPYC)."]}}